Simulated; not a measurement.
{"formula": "Zr2Mn3Al", "space_group": "C2/m", "property": "altermagnetism and spin splitting", "method": {"name": "r²SCAN", "program": "dft", "known_error": "Its classing of a given order agreed with a second analysis for all 137 antiferromagnets in our tests, so it is as sure as the calculated order and structure."}, "notes": ["The remaining notes are on the crystal's structure and ground state.", "r²SCAN can give a metal moments that are too large, or that the real one lacks, and can choose the wrong order.", "r²SCAN's large moments on Mn made several metals' volumes over 5% too large in our tests."], "caution": "The crystal's structure or ground state is in some doubt; see the notes after the results.", "values": {"is_altermagnet": false, "largest_spin_moment_within_a_sphere_μB": 3.43}, "structure": {"cell": {"a": 8.868, "b": 5.33, "c": 5.23, "beta": 124.74}, "sites": [["Zr", "4i", 0.3823, 0, 0.6379], ["Mn", "2a", 0, 0, 0], ["Mn", "4e", 0.25, 0.25, 0], ["Al", "2c", 0, 0, 0.5]], "relaxed_in": "r²SCAN", "starting_structure": "a calculated one from the Alexandria database"}, "ground_state": {"method": "r²SCAN", "program": "dft", "energy_above_hull_meV_per_atom": null, "magnetic_order": "antiferromagnetic"}, "notes_on_the_results": {"notes": ["In the calculated order, spins are opposed in all of the Mn1–Mn2 pairs at 2.59 Å and in none of the Mn2–Mn2 pairs at 2.67 Å. An element's sites are numbered as they come in the structure. The real crystal's pattern can be another.", "It isn't an altermagnet, since a translation takes one spin's atoms to the other's, which makes the two spins' bands the same at every k-point. None of the orders that were searched is one.", "The remaining notes are on the crystal's structure and ground state.", "A non-collinear magnetic order, of which none was calculated, is likely to be lower.", "Against the structure on which the magnetic orders were first compared, the lowest one's relaxation strains the crystal by up to 3.9% and shifts atoms by up to 0.08 Å.", "The starting and relaxed structures are both distorted forms of one more symmetric crystal, but about different axes of it. The given structure, and any values by direction, are those of one domain of that distortion. A mixture of domains, or warmth, could average the distortion out."]}}